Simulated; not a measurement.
{"formula": "Pa2MoSi2", "space_group": "P4/mbm", "property": "relaxed structure and formation energy", "method": {"name": "r²SCAN", "program": "dft", "known_error": "On compounds of Pa to Cm in our tests, with or without rVV10, it missed over 50 measured formation enthalpies by 0.07 to 0.08 eV per atom and 147 volumes by 2.2% on average. Its competing phases and elements may have used any of our builds. Put on one zero, their energies agreed within 0.13 meV per atom in nine of ten, but about one magnetic run in fifty ended in another state."}, "notes": ["A learned potential took the relaxation's first steps, and DFT finished it. No distortion of lower symmetry was looked for, except any that an order of spins or orbitals brings, so the crystal may be unstable against one.", "The values with spin–orbit coupling rest on a further run, with no atom moved. All the others leave it out. With Pa to Cm we haven't tested the coupling's effect on the formation energy against measurement, and it can differ much between functionals and between programs.", "The hull is built from a list of measured and predicted phases of these elements, in the same method. Most of those were relaxed by a learned potential and then loosely by DFT, which in a few left the potential's cell as it was.", "In our tests the cohesive energies of 22 transition metals missed by 0.4 eV per atom on average, and a compound carries its elements' errors in proportion.", "In our tests the cohesive energies of Th to Cm missed by up to 1 eV per atom.", "The states at the Fermi level are averaged over about 0.1 eV.", "Few compounds of Pa have been made, so a missing competing phase is likelier than usual.", "Protactinium has no stable isotope, so this crystal is radioactive.", "DFT can miss strong correlation in the 5f bands of protactinium, so the real states at the Fermi level may be quite different."], "structure": {"cell": {"a": 6.743, "c": 4.293}, "sites": [["Pa", "4g", 0.1771, 0.6771, 0], ["Mo", "2b", 0, 0, 0.5], ["Si", "4h", 0.3731, 0.8731, 0.5]], "relaxed_in": "r²SCAN", "before_relaxation": {"source": "a calculated one from the Alexandria database", "space_group": "P4/mbm", "cell": {"a": 6.749, "c": 4.305}, "sites": [["Pa", "4g", 0.1768, 0.6768, 0], ["Mo", "2b", 0, 0, 0.5], ["Si", "4h", 0.3728, 0.8728, 0.5]]}}, "values": {"formation_energy_eV_per_atom": -0.505, "energy_above_hull_meV_per_atom": 42, "cohesive_energy_eV_per_atom": 6.05, "band_gap_eV": 0.0, "states_at_fermi_level_per_eV_per_atom": 0.89, "unenhanced_sommerfeld_coefficient_mJ_per_K2_per_mol_of_atoms": 2.1, "density_g_per_cm3": 10.45, "volume_Å3_per_atom": 19.52, "magnetic_order": "none", "formation_energy_with_spin_orbit_eV_per_atom": -0.539, "band_gap_with_spin_orbit_eV": 0.0, "states_at_fermi_level_with_spin_orbit_per_eV_per_atom": 0.93, "dimensions_of_bonding": 3, "is_polar": false, "nearest_neighbours_Å": {"Si–Si": 2.42, "Mo–Si": 2.66, "Pa–Si": 2.85}, "neighbours": {"Pa": "6 Si (2 at 2.85 and 4 at 2.99 Å), 4 Mo at 3.28 Å and 5 Pa (1 at 3.38 and 4 at 3.51 Å)", "Mo": "4 Si at 2.66 Å and 8 Pa at 3.28 Å", "Si": "1 Si at 2.42 Å, 2 Mo at 2.66 Å and 6 Pa (2 at 2.85 and 4 at 2.99 Å)"}, "lowest_mixture_of_other_formulas": [{"formula": "Pa3Si2", "space_group": "P4/mbm", "share_of_atoms": 0.533, "formation_energy_eV_per_atom": -0.492, "structure_is_by_analogy": true}, {"formula": "Pa2Mo3Si4", "space_group": "P2_1/c", "share_of_atoms": 0.36, "formation_energy_eV_per_atom": -0.538, "structure_is_by_analogy": true}, {"formula": "Mo3Si", "space_group": "Pm-3n", "share_of_atoms": 0.107, "formation_energy_eV_per_atom": -0.329, "structure_is_from": "the Materials Project"}], "energy_above_that_mixture_meV_per_atom": -14}, "notes_on_the_results": {"notes": ["The formation energy is relative to tetragonal Pa, bcc Mo and diamond Si.", "The crystal lies 42 meV per atom above another structure of this formula, one built by analogy with a form of Pa₂OsSi₂, in space group Immm. That structure has a formation energy of −0.546 eV per atom and 19.3 Å³ per atom, and is listed with 5 atoms in its primitive cell. On its own mesh of k-points, that structure's gap is zero in r²SCAN.", "No lower state came from starting with parallel or opposed spins."]}, "run_times": {"relaxation_and_ground_state": ["The learned potential PET-MAD, first guess at the structure, which DFT may not use (10 atoms): 8 s on 4 vCPUs (Intel Xeon).", "r²SCAN single point, 9 runs (10 atoms): from 5 s (160 k-points, light settings) to 15 s (160 k-points, spin-polarised, light settings) on 4 vCPUs (AMD EPYC), summing to 80 s.", "r²SCAN single point, 3 runs (20 atoms, 100 k-points, spin-polarised, light settings): 12 to 23 s each on 16 vCPUs (Intel Xeon), summing to 55 s.", "r²SCAN relaxation (10 atoms, 192 k-points, 4 steps): 10 s on 4 vCPUs (AMD EPYC).", "r²SCAN single point with band energies (10 atoms, 216 k-points, bands at 127 k-points): 33 s on 16 vCPUs (Intel Xeon).", "r²SCAN single point with density of states (10 atoms, 108 k-points, 864-point k-mesh for the density of states): 10 s on 4 vCPUs (AMD EPYC).", "r²SCAN+SOC single point with density of states (10 atoms, 108 k-points, 864-point k-mesh for the density of states): 18 s on 16 vCPUs (Intel Xeon).", "Together these used 35 vCPU-minutes."]}}